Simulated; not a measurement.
{"formula": "BaTi(BO3)2", "space_group": "R-3", "property": "infrared spectrum", "method": {"name": "r²SCAN, from the harmonic vibrations at Γ and the Born charges", "program": "dft", "known_error": "In our tests of r²SCAN on 200 measured infrared and Raman lines of 41 crystals, half of the frequencies were within 1.6% and nine in ten within 7%, soft ones worst, but no intensity was compared with a measurement."}, "notes": ["By symmetry, the optical modes are 4Ag + 4Eg, seen in Raman spectra alone; and 5Au + 5Eu, seen in infrared spectra alone.", "The lines are at their harmonic, transverse frequencies. Stability away from Γ wasn't calculated. Intensities are areas, averaged over directions and for a mole of the formula as it's written. A relative one has the largest as 100, and is null where symmetry forbids the line. Brackets give the direction of the field that is absorbed. Only the main shares of the kinetic energy are given. A line with no motion named may still stretch bonds.", "The remaining notes are on the crystal's structure and ground state.", "The gap in r²SCAN is typically 20 to 30% too narrow, by our tests."], "structure": {"cell": {"a": 5.039, "c": 16.418}, "sites": [["Ba", "3a", 0, 0, 0], ["Ti", "3b", 0, 0, 0.5], ["B", "6c", 0, 0, 0.2339], ["O", "18f", 0.0239, 0.4671, 0.9035]], "relaxed_in": "r²SCAN", "starting_structure": "a measured one from the Crystallography Open Database"}, "values": {"infrared_active_lines": 10, "strongest_line_cm-1": 1215, "its_intensity_km_per_mol": 8385, "total_intensity_km_per_mol": 14734, "highest_polar_longitudinal_frequency_cm-1": 1404, "lines": [{"frequency_cm-1": 89, "symmetry": "Au (∥ c)", "relative_intensity": 2, "raman_active": false, "kinetic_energy": "Ba 47%, O 44%"}, {"frequency_cm-1": 108, "symmetry": "Eu (⊥ c)", "relative_intensity": 2, "raman_active": false, "kinetic_energy": "Ba 53%, O 28%"}, {"frequency_cm-1": 130, "symmetry": "Eg", "relative_intensity": null, "raman_active": true, "kinetic_energy": "O 90%", "motion": "shifts BO₃ groups"}, {"frequency_cm-1": 142, "symmetry": "Ag", "relative_intensity": null, "raman_active": true, "kinetic_energy": "O 99%", "motion": "turns BO₃ groups"}, {"frequency_cm-1": 221, "symmetry": "Au (∥ c)", "relative_intensity": 0, "raman_active": false, "kinetic_energy": "O 90%", "motion": "turns BO₃ groups"}, {"frequency_cm-1": 259, "symmetry": "Eu (⊥ c)", "relative_intensity": 2, "raman_active": false, "kinetic_energy": "O 96%", "motion": "turns BO₃ groups"}, {"frequency_cm-1": 319, "symmetry": "Eu (⊥ c)", "relative_intensity": 51, "raman_active": false, "kinetic_energy": "Ti 64%, O 36%", "motion": "stretches Ti–O"}, {"frequency_cm-1": 376, "symmetry": "Eg", "relative_intensity": null, "raman_active": true, "kinetic_energy": "O 96%", "motion": "turns BO₃ groups"}, {"frequency_cm-1": 393, "symmetry": "Ag", "relative_intensity": null, "raman_active": true, "kinetic_energy": "O 72%, B 28%", "motion": "shifts BO₃ groups"}, {"frequency_cm-1": 407, "symmetry": "Au (∥ c)", "relative_intensity": 8, "raman_active": false, "kinetic_energy": "Ti 76%, O 17%", "motion": "stretches Ti–O"}, {"frequency_cm-1": 604, "symmetry": "Eu (⊥ c)", "relative_intensity": 3, "raman_active": false, "kinetic_energy": "O 86%", "motion": "bends BO₃ groups"}, {"frequency_cm-1": 617, "symmetry": "Eg", "relative_intensity": null, "raman_active": true, "kinetic_energy": "O 89%", "motion": "bends BO₃ groups"}, {"frequency_cm-1": 715, "symmetry": "Au (∥ c)", "relative_intensity": 5, "raman_active": false, "kinetic_energy": "B 80%, O 20%", "motion": "bends BO₃ groups"}, {"frequency_cm-1": 742, "symmetry": "Ag", "relative_intensity": null, "raman_active": true, "kinetic_energy": "B 71%, O 29%", "motion": "bends BO₃ groups"}, {"frequency_cm-1": 1006, "symmetry": "Au (∥ c)", "relative_intensity": 2, "raman_active": false, "kinetic_energy": "O 99%", "motion": "stretches B–O symmetrically"}, {"frequency_cm-1": 1035, "symmetry": "Ag", "relative_intensity": null, "raman_active": true, "kinetic_energy": "O 100%", "motion": "stretches B–O symmetrically"}, {"frequency_cm-1": 1215, "symmetry": "Eu (⊥ c)", "relative_intensity": 100, "raman_active": false, "kinetic_energy": "B 76%, O 23%", "motion": "stretches B–O antisymmetrically"}, {"frequency_cm-1": 1233, "symmetry": "Eg", "relative_intensity": null, "raman_active": true, "kinetic_energy": "B 75%, O 25%", "motion": "stretches B–O antisymmetrically"}]}, "ground_state": {"method": "r²SCAN", "program": "dft", "energy_above_hull_meV_per_atom": 0, "magnetic_order": "none"}, "notes_on_the_results": {"notes": ["The Born charges, as means over directions and each element's atoms, are 2.82 for Ba, 5.63 for Ti, 2.69 for B and −2.31 for O."]}, "run_times": {"this_property": ["r²SCAN DFPT Γ-point phonons, permittivity and Born charges with their ground state (10 atoms, 162 k-points, further k-points of its own for the field's response): 4 s on one H100 GPU."]}}